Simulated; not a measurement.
{"formula": "SrVSi2O6", "space_group": "C2/c", "property": "Bader charges", "method": {"name": "r²SCAN+U (U = 1 eV on V), with Bader's analysis of the density", "program": "our DFT code", "known_error": "In our tests on over 100 crystals, our DFT code's and VASP's mean charges of an element differed by 0.01 e in the median, and by about 0.3 e at most, in perchlorates, where our DFT code's match a calculation with all the electrons."}, "notes": ["Sites are numbered by element in the order of the structure's list, and are given only where an element's atoms differ by 0.05 e or more.", "A Bader charge is not an oxidation state: in a salt it's usually smaller, and in an alloy it also counts how the atoms share the space.", "Our own script averages the atoms' charges, and gives any maximum of the density on a bond between two like atoms of a non-metal or metalloid to those atoms.", "The remaining notes are on the crystal's structure and ground state.", "In our tests on oxides, the gap in r²SCAN with a U missed measured ones by 0.5 eV on average, and was about as often too wide as too narrow.", "r²SCAN+U can choose the wrong magnetic order, or give one to a crystal that really has none."], "structure": {"cell": {"a": 9.975, "b": 9.307, "c": 5.26, "beta": 103.8}, "sites": [["Sr", "4e", 0, 0.1969, 0.25], ["V", "4e", 0, 0.592, 0.25], ["Si", "8f", 0.2149, 0.0908, 0.782], ["O", "8f", 0.1196, 0.4176, 0.1471], ["O", "8f", 0.1437, 0.2424, 0.7042], ["O", "8f", 0.1536, 0.0156, 0.0197]], "relaxed_in": "r²SCAN+U (U = 1 eV on V)", "starting_structure": "a guess, made by putting other elements into another crystal's structure, and relaxing or resizing it with learned potentials"}, "values": {"mean_charges_e": {"Sr": 1.65, "V": 1.56, "Si": 3.31, "O": -1.64}, "charges_of_unlike_sites_e": {"O1": -1.61, "O2": -1.62, "O3": -1.7}, "mean_basin_volumes_Å3": {"Sr": 15.9, "V": 10.0, "Si": 2.8, "O": 14.5}}, "ground_state": {"method": "r²SCAN+U", "program": "our DFT code", "energy_above_hull_meV_per_atom": 0, "magnetic_order": "antiferromagnetic"}, "run_times": {"this_property": ["Our DFT code, r²SCAN+U single point with Bader charges (20 atoms, 180 k-points, spin-polarised): 53 s on 16 vCPUs (AMD EPYC)."]}}